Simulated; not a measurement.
{"formula": "C10H8Cl2F4Hg2O2", "space_group": "P-1", "property": "Bader charges", "method": {"name": "r²SCAN+rVV10, with Bader's analysis of the density", "program": "our DFT code", "known_error": "In our tests on over 100 crystals, our DFT code's and VASP's mean charges of an element differed by 0.01 e in the median, and by about 0.3 e at most, in perchlorates, where our DFT code's match a calculation with all the electrons."}, "notes": ["Sites are numbered by element in the order of the structure's list, and are given only where an element's atoms differ by 0.05 e or more.", "A Bader charge is not an oxidation state: in a salt it's usually smaller, and in an alloy it also counts how the atoms share the space.", "Our own script averages the atoms' charges, and gives any maximum of the density on a bond between two like atoms of a non-metal or metalloid to those atoms.", "The values leave out spin–orbit coupling.", "The remaining notes are on the crystal's structure and ground state.", "In a crystal of molecules, the gap in r²SCAN+rVV10 was typically 35 to 45% narrower than by G₀W₀ in our tests."], "caution": "The crystal's structure or ground state is in some doubt; see the notes after the results.", "values": {"mean_charges_e": {"Hg": 0.75, "H": 0.05, "C": 0.42, "O": -1.2, "Cl": -0.51, "F": -0.68}, "charges_of_unlike_sites_e": {"H1": 0.08, "H2": 0.05, "H3": 0.05, "H4": 0.04, "H5": 0.01, "H6": 0.05, "H7": 0.07, "H8": 0.07, "C1": 0.41, "C2": -0.01, "C3": 1.64, "C4": 0.54, "C5": 0.55, "C6": 0.63, "C7": -0.07, "C8": -0.03, "C9": -0.07, "C10": 0.62, "O1": -1.15, "O2": -1.26}, "mean_basin_volumes_Å3": {"Hg": 24.9, "H": 6.3, "C": 8.8, "O": 14.2, "Cl": 30.7, "F": 15.3}}, "structure": {"cell": {"a": 7.491, "b": 9.742, "c": 10.852, "alpha": 70.33, "beta": 88.86, "gamma": 67.39}, "sites": [["Hg", "2i", 0.1154, 0.272, 0.1263], ["Hg", "2i", 0.3623, 0.8875, 0.9436], ["H", "2i", -0.0049, 0.7634, 0.187], ["H", "2i", 0.1577, 0.5493, 0.475], ["H", "2i", 0.1113, 0.1978, 0.6734], ["H", "2i", 0.25, 0.6865, 0.3742], ["H", "2i", 0.2645, 0.5219, 0.3325], ["H", "2i", 0.2429, 0.594, 0.7085], ["H", "2i", 0.4308, 0.4645, 0.8441], ["H", "2i", 0.5498, 0.5586, 0.3121], ["C", "2i", 0.019, 0.29, 0.7097], ["C", "2i", 0.1755, 0.6101, 0.3739], ["C", "2i", 0.2516, 0.3597, 0.7941], ["C", "2i", 0.3043, 0.876, 0.6814], ["C", "2i", 0.3223, 0.215, 0.3792], ["C", "2i", 0.3396, 0.8584, 0.5605], ["C", "2i", 0.3569, 0.1997, 0.2578], ["C", "2i", 0.3499, 0.4727, 0.758], ["C", "2i", 0.4515, 0.8486, 0.7729], ["C", "2i", 0.471, 0.1879, 0.4702], ["O", "2i", 0.1172, 0.3961, 0.6981], ["O", "2i", 0.291, 0.2456, 0.8975], ["Cl", "2i", 0.1786, 0.612, 0.0141], ["Cl", "2i", 0.2391, 0.9352, 0.131], ["F", "2i", 0.1182, 0.9199, 0.7075], ["F", "2i", 0.141, 0.2575, 0.4141], ["F", "2i", 0.1945, 0.8863, 0.4745], ["F", "2i", 0.4344, 0.2052, 0.586]], "relaxed_in": "r²SCAN+rVV10", "starting_structure": "a measured one from the Crystallography Open Database"}, "ground_state": {"method": "r²SCAN+rVV10", "program": "our DFT code", "energy_above_hull_meV_per_atom": 314, "magnetic_order": "none"}, "notes_on_the_results": {"notes": ["The remaining notes are on the crystal's structure and ground state.", "The crystal's relaxation moved far from the starting structure.", "Its volume ends 7% smaller than in the measured structure from which it began. The calculation leaves out thermal and zero-point expansion."]}, "run_times": {"this_property": ["Our DFT code, r²SCAN+rVV10 single point with Bader charges (56 atoms, 60 k-points): 43 s on 16 vCPUs (Intel Xeon)."]}}